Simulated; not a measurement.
{"formula": "Ba4AsI2Cl", "space_group": "P2/m", "property": "optical response and colour of a metal", "method": {"name": "r²SCAN+rVV10", "program": "dft", "known_error": "In our tests on 21 metals, its reflectance near 633 nm missed the measured one by 4 percentage points in the median, but by 19 to 28 in copper, TiN and AuAl₂, and in an earlier test by 38 in VN."}, "notes": ["The spectrum is that of independent particles, without local fields or spin–orbit coupling. The free electrons' damping isn't calculated, but taken as 0.1 eV. The transitions between bands are smeared by 0.1 eV, and their lifetimes, which would smooth peaks and dips, are left out.", "A reflectance is a flat surface's at normal incidence, and the colour is that of its mirror reflection in daylight. They and ε are means over polarisations. The film is free-standing and has that mean ε, and the sunlight is AM1.5G. The sphere is far smaller than the wavelength, and a value for a range is a mean over photon energy. The dip is the lowest clear local minimum from 390 to 750 nm, and its place is only rough.", "The lowest plasmon is taken as the first energy at which ε₁ rises through zero with an ε₂ under 2, or under 5 if that zero is sharp. The strongest peak of energy loss can lie far higher."], "values": {"unscreened_plasma_energy_of_free_electrons_eV": 3.0, "least_unscreened_plasma_energy_over_polarisations_eV": 2.77, "polarisation_of_plasmon_and_onset": "in the direction in which the crystal conducts best", "lowest_plasmon_eV": 1.66, "interband_onset_eV": null, "width_of_clear_window_above_plasmon_eV": 0.6, "reflectance_percent": {"450 nm": 14, "550 nm": 12, "633 nm": 4, "650 nm": 3}, "permittivity_at_633_nm": {"ε1": 2.0, "ε2": 0.77}, "dip_in_reflectance": {"wavelength_nm": 670, "reflectance_percent": 3}, "interband_ε2": {"0.5 eV": 13, "0.75 eV": 6.7, "1 eV": 2.6, "1.25 eV": 1.4, "1.5 eV": 0.87, "2 eV": 0.69, "3 eV": 2.4, "5 eV": 3.0}, "colour_CIELAB": {"L*": 40, "a*": -16, "b*": -10, "C*": 18}, "sunlight_absorbed_by_an_opaque_piece_percent": 62, "daylight_through_a_10_nm_film_percent": 83, "width_of_hyperbolic_range_eV": 0.0, "absorption_of_a_small_sphere_in_water_um2_per_um3": {"400 to 700 nm": 11, "700 to 1350 nm": 32}, "mean_interband_ε2_from_800_to_2500_nm": 4.1}, "structure": {"cell": {"a": 8.009, "b": 4.716, "c": 8.543, "beta": 108.82}, "sites": [["Ba", "2m", 0.254, 0, 0.7819], ["Ba", "2n", 0.2336, 0.5, 0.2145], ["As", "1a", 0, 0, 0], ["I", "1f", 0, 0.5, 0.5], ["I", "1g", 0.5, 0, 0.5], ["Cl", "1e", 0.5, 0.5, 0]], "relaxed_in": "r²SCAN+rVV10", "starting_structure": "a calculated one from the Alexandria database"}, "ground_state": {"method": "r²SCAN+rVV10", "program": "dft", "energy_above_hull_meV_per_atom": 31, "magnetic_order": "none"}, "notes_on_the_results": {"notes": ["The free electrons' plasma energy is 3.00 eV (3.3 at 7° from a, 2.9 along b and 2.8 nearly perpendicular to the ab plane). The plasmon is given for light polarised in the direction in which the crystal conducts best. With the transitions between bands, the lowest plasmon lies at 1.66 eV, where that polarisation's ε₁ rises through zero and ε₂, with the free electrons' part, is 0.88.", "Up to 8 eV, the mean ε₂ of the transitions between bands has a local peak of 3.0 at 2.6 eV. For light polarised in the direction in which the crystal conducts best, the ε₂ of the transitions between bands is already over 1 at 0.3 eV, the lowest energy that is looked at, so no onset is given. But it falls under 1 higher up. Counting only energies below 5 eV, it stays there longest from 1.29 eV, and that stretch ends at 2.26 eV. It stays under 1 from the plasmon up to 2.26 eV, which is a clear window of 0.60 eV.", "Between 0.5 and 5 eV, a small sphere of it in water absorbs with its most prominent peak at 1.33 eV, where its cross-section for each volume is 88 μm² per μm³ and ε is −3.4 + 1.4i for the polarisation that absorbs most. The sphere's plasmon needs ε₁ near −3.5 and a small ε₂.", "From 7.71 eV to 8 eV, the highest that is looked at, ε₁ is negative for one polarisation and positive for another, and that is the widest of several such stretches. But to count as hyperbolic it has to be larger in size than ε₂ in both, and no such range is 0.05 eV wide. Within that stretch it comes nearest at 7.99 eV, where ε is −0.67 + 4.7i at 9° from c and 1.3 + 4.3i nearly perpendicular to the bc plane."]}, "run_times": {"this_property": ["r²SCAN+rVV10 single point with independent-particle optics (8 atoms, 200 k-points, 100-point k-mesh for the optics, 150 bands, k·p interpolation between the k-points): 58 s on 16 vCPUs (Intel Xeon)."]}}